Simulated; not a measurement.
{"formula": "LaZnPO", "space_group": "P4/nmm", "property": "point defect", "of": {"defect": "Ni on Zn's site"}, "method": {"name": "r²SCAN supercell at one k-point, searched from several starting structures in PBEsol, relaxed in VASP, given its energies by single points in our DFT code, corrected for its size, and set against HSE06's band edges", "program": "VASP 6.6.1 for the supercells' structures, with our DFT code for their energies, our DFT code for the band edges and the permittivity, and pydefect 0.10.1 for the correction", "known_error": "Twenty-nine levels of Ti to Cu, nearly all in tetrahedral semiconductors, were 0.2 eV from measured ones on average, but both in gaps of over 3.5 eV were 0.8 too high; formation energies were 0.5 eV off for Schottky and Frenkel pairs, nearly all in halides, and a like calculation of neutral oxygen vacancies was 0.8 eV off. All those tests but the oxygen vacancies' had VASP's energies for the supercells, and not our DFT code's. The cells weren't relaxed again in our DFT code, which would usually change the energies only slightly. A capture's relaxation and emission peak are more sensitive to that."}, "notes": ["Charges from +2 to −2 were calculated, in a supercell of 64 atoms whose images lie 11.4 Å apart. There, at one mean-value k-point, away from Γ, VASP relaxed 21 defect structures with PBEsol, and then, with r²SCAN, the best at each charge that the defect held. A relaxation stops, often at its first step in the second functional, once it is predicted to gain under 4 meV more in the first or 8 meV in the second, and that gain is counted. One that runs out of steps may have up to 50 meV left. The size correction (after Kumagai and Oba) uses a static permittivity of 19 to 26 by axis.", "O₂ is taken as no richer than at 1000 K and 1 bar, and all else is at 0 K."], "caution": "Some of these results are doubtful; see the notes after them.", "values": {"host_band_gap_eV": 1.43, "stable_charges": [0, -1, -2], "further_charges_may_be_stable": true, "transition_levels": [{"charges": "0/-1", "above_valence_band_eV": 0.8, "below_conduction_band_eV": 0.63}, {"charges": "-1/-2", "above_valence_band_eV": 1.2, "below_conduction_band_eV": 0.23}], "formation_energy_with_fermi_level_at_valence_band_top_eV": {"+2": 1.04, "0": 0.9, "-1": 1.7, "-2": 2.9}, "formation_energy_with_fermi_level_in_mid_gap_eV": 0.9, "growth_for_these_energies": {"favours_the_defect": "most", "chemical_potentials_from_elements_at_0_K_eV": {"Ni": -0.84, "Zn": -0.69}, "in_equilibrium_with": ["solid LaNiPO from the Materials Project"]}, "unpaired_electrons": {"0": 2, "-1": 1, "-2": 0}, "capture_of_a_carrier": {"charge_before": -1, "captures": "hole", "zero_phonon_line_eV": 0.8, "relaxation_energy_eV": 0.25, "mean_phonon_energy_meV": 25, "huang_rhys_factor": null, "classical_barrier_to_nonradiative_capture_eV": null, "emission_peak_if_radiative_eV": 0.55, "emission_width_at_300_K_eV": 0.28}}, "structure": {"origin_choice": 2, "cell": {"a": 4.028, "c": 8.94}, "sites": [["La", "2c", 0.25, 0.25, 0.3608], ["Zn", "2a", 0.75, 0.25, 0], ["P", "2c", 0.25, 0.25, 0.8388], ["O", "2b", 0.75, 0.25, 0.5]], "relaxed_in": "r²SCAN", "starting_structure": "a calculated one from the Materials Project"}, "ground_state": {"method": "r²SCAN", "program": "our DFT code", "energy_above_hull_meV_per_atom": 0, "magnetic_order": "none"}, "notes_on_the_results": {"notes": ["Aligned by the mean electrostatic potential, HSE06's valence-band top lies 0.29 eV below r²SCAN's, and its conduction-band bottom 0.22 eV above r²SCAN's, whose gap is 0.93 eV with the supercell's settings. Unless it is said below, a deep level stays put while those edges move, so its depth changes by that edge's shift.", "The formation energies and levels are from single points in our DFT code with r²SCAN, at the same k-point, on the structures that VASP relaxed: the perfect cell's and the defect's at charges of +2, +1, 0, −1 and −2. The elements' energies are our DFT code's too, as the chemical potentials are. The structures, the spins, the orbitals that decide which states count and the relaxation that follows a capture are VASP's. So are r²SCAN's own gap and band edges above.", "It isn't clear whether one of its orbitals shifts with a band edge from r²SCAN to HSE06, which leaves its donor level (between 1.12 and 1.43 eV below the conduction-band bottom) unsettled.", "At a charge of 0, with two unpaired electrons and 66% of the atoms' spin on one Ni, it has 4 P at 2.39 to 2.42 Å and 4 Zn at 2.76 to 2.85 Å, where Zn had 4 P at 2.48 Å and 4 Zn at 2.85 Å. At a charge of −1, with one unpaired electron and 77% of the atoms' spin on one Ni, it has 4 P at 2.44 to 2.47 Å and 4 Zn at 2.74 Å, where Zn had 4 P at 2.48 Å and 4 Zn at 2.85 Å. At a charge of −2, it has 4 P at 2.42 to 2.54 Å and 4 Zn at 2.68 Å, where Zn had 4 P at 2.48 Å and 4 Zn at 2.85 Å.", "At a charge of −1 the defect can capture a hole from the valence-band top, which frees 0.80 eV. The atoms then move, by 1.7 amu^½ Å in mass-weighted distance, and give 0.25 eV to phonons, so the emission peaks at 0.55 eV. Of that relaxation, 0.13 eV is the correction for the cell's size, mostly for the ions' polarisation beyond it. The motion and its forces are only those within the cell. By the forces that set off that motion, the phonons' mean energy is 25 meV. That makes the band 0.19 eV wide at half its height in the cold, and 0.28 eV at 300 K. The classical barrier to capture and the Huang–Rhys factor are too sensitive to the small forces that were left on the initial structure to be given. Any error in HSE06's gap passes into these energies. Stiff modes rule the phonons' mean energy, so a Huang–Rhys factor made from it would be a lower bound. This isn't the light of a transition within Ni's own d or f shells, which wasn't calculated. In our tests in GaN, this method's emission peaks were 0.15 to 0.9 eV too low.", "Where Ni has a partly filled d or f shell, its levels are less sure, since r²SCAN misplaces such a shell. Much of the conduction-band bottom lies on La, whose 4f levels r²SCAN misplaces, so the defect's levels are less sure than usual. That near the conduction-band bottom, and at so high a charge, (−1/−2) may not lie in the gap at all, given the error of the correction for the cell's size.", "These further numbers aren't settled. A state at a charge of +1 isn't counted, since a carrier is too loosely held for this method to be trusted on its energy. If it is counted, then by r²SCAN's own states, at +2, +1, 0, −1 and −2, (+1/0) lies 0.03 eV above the valence-band top. A carrier in a wide orbital is counted from its band edge there, and moves with it from r²SCAN to HSE06. The energy of so spread a hole depends on the cell. At its one k-point, the perfect crystal's highest filled level lies 0.10 eV below the valence-band top.", "At a charge of +2, where it isn't stable, the last carriers may be the band's own, which only so small a cell holds near the defect. An electron that might trap itself beside it wasn't sought. Only the nearest neighbours are listed, so longer bonds may be left out.", "The remaining notes are on the crystal's structure and ground state.", "At its size, the gap in r²SCAN is typically 20 to 40% too narrow, by our tests, and can be under half the real one."]}, "run_times": {"this_property": ["Our DFT code, r²SCAN single point (8 atoms, 64 k-points): 7 s on 4 vCPUs (AMD EPYC).", "Our DFT code, HSE06 single point with band energies (8 atoms, 147 k-points, bands at 2 k-points): 52 s on 16 vCPUs (AMD EPYC).", "Our DFT code, r²SCAN single point with band energies (8 atoms, 128 k-points, bands at 4 k-points): 7 s on 4 vCPUs (AMD EPYC).", "Our DFT code, r²SCAN DFPT Γ-point phonons, permittivity and Born charges with their ground state (8 atoms, 144 k-points, 486-point k-mesh for the density and further k-points of its own for the field's response): 33 s on 16 vCPUs (AMD EPYC).", "pydefect, finite-size charge corrections, 23 runs: 2 to 3 s each on 4 vCPUs (AMD EPYC), summing to 50 s.", "Our DFT code, r²SCAN single point, 6 runs (64 atoms, 1 k-point): from 25 s to 3.2 min (spin-polarised, charged cell) on 4 vCPUs (Intel Xeon), summing to 11 min.", "Its runs, timed or not, include those on the perfect crystal, and any on an element, but not those behind its hull of competing phases."]}}